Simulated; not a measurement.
{"formula": "RhAl", "space_group": "Pm-3m", "property": "core-level binding energy in X-ray photoemission", "of": {"line": "Al 2p3/2"}, "method": {"name": "HSE06 without the valence electrons' spin–orbit coupling, with a core electron lifted to the Fermi level on one atom in a supercell of 32 atoms, and the valence electrons relaxed (ΔSCF)", "program": "dft", "known_error": "In our tests without moments, this calculation in HSE06 missed 25 measured lines of B to Ti by 0.45 eV on average, mostly on the low side."}, "notes": ["The energies are the calculation's own, with no measured line to set their scale. In the supercell, the DFT code's search for a lower state of the electrons was off. Satellites, vibrations and surfaces are left out."], "structure": {"cell": {"a": 2.978}, "sites": [["Rh", "1a", 0, 0, 0], ["Al", "1b", 0.5, 0.5, 0.5]], "relaxed_in": "r²SCAN", "starting_structure": "a calculated one from the Materials Project"}, "values": {"binding_energy_from_the_fermi_level_eV": 73.32, "counted_from": "the Fermi level"}, "ground_state": {"method": "r²SCAN", "program": "dft", "energy_above_hull_meV_per_atom": 0, "magnetic_order": "none"}, "notes_on_the_results": {"notes": ["The same calculation in plain r²SCAN gives 74.71 eV. Part of that difference is the core's own, and alike in all of the element's crystals."]}, "run_times": {"this_property": ["HSE06 single point (2 atoms, 1,024 k-points): 8 s on 16 vCPUs (AMD EPYC).", "HSE06 ΔSCF core-level binding energy from a ground state and a spin-polarised core-hole run (32 atoms, 4×4×4 k-mesh): 3.5 min on 16 vCPUs (AMD EPYC).", "r²SCAN single point (2 atoms, 1,024 k-points): 2 s on 4 vCPUs (AMD EPYC).", "r²SCAN ΔSCF core-level binding energy from a ground state and a spin-polarised core-hole run (32 atoms, 4×4×4 k-mesh): 13 s on 16 vCPUs (AMD EPYC).", "Together these used 61 vCPU-minutes."]}}